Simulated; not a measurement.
{"formula": "ScMn2", "space_group": "Cmcm", "property": "relaxed structure and formation energy", "method": {"name": "r²SCAN", "program": "dft", "known_error": "On magnetic metals in our tests, it missed measured formation enthalpies by 0.08 eV per atom and volumes by 2% on average."}, "notes": ["The hull is built from a list of measured and predicted phases of these elements, in the same method. Most of those were relaxed by a learned potential and then loosely by DFT, which in a few left the potential's cell as it was.", "In our tests the cohesive energies of 22 transition metals missed by 0.4 eV per atom on average, and a compound carries its elements' errors in proportion.", "The states at the Fermi level are averaged over about 0.1 eV.", "A label such as Mn1 counts that element's sites, in the structure's order.", "A non-collinear magnetic order, of which none was calculated, may be lower.", "r²SCAN can give a metal moments that are too large, or that the real one lacks, and can choose the wrong order.", "r²SCAN's large moments on Mn made several metals' volumes over 5% too large in our tests."], "caution": "Some of these results are doubtful; see the notes after them.", "values": {"formation_energy_eV_per_atom": -0.131, "energy_above_hull_meV_per_atom": 7, "cohesive_energy_eV_per_atom": 3.63, "band_gap_eV": 0.0, "states_at_fermi_level_per_eV_per_atom": 0.76, "unenhanced_sommerfeld_coefficient_mJ_per_K2_per_mol_of_atoms": 1.79, "density_g_per_cm3": 5.12, "volume_Å3_per_atom": 16.73, "magnetic_order": "ferrimagnetic", "kind_of_order_is_decided_in_this_method": true, "net_moment_μB_per_formula_unit": 0.06, "dimensions_of_bonding": 3, "is_polar": false, "nearest_neighbours_Å": {"Mn–Mn": 2.55, "Sc–Mn": 2.95}, "neighbours": {"Sc": "12 Mn at 2.95 to 3.12 Å and 4 Sc (1 at 3.17, 2 at 3.18 and 1 at 3.24 Å)", "Mn1": "6 Mn (4 at 2.58 and 2 at 2.71 Å) and 6 Sc (2 at 3.01 and 4 at 3.09 Å) [icosahedron]", "Mn2": "6 Mn (2 at 2.55, 2 at 2.65 and 2 at 2.71 Å) and 6 Sc (2 at 2.95 and 4 at 3.08 Å) [icosahedron]", "Mn3": "6 Mn at 2.55 to 2.65 Å and 6 Sc (2 at 2.97, 2 at 3.11 and 2 at 3.12 Å) [icosahedron]"}, "lowest_mixture_of_other_formulas": [{"formula": "Sc6Mn23", "space_group": "Fm-3m", "share_of_atoms": 0.841, "formation_energy_eV_per_atom": -0.098, "structure_is_by_analogy": true}, {"formula": "Sc", "share_of_atoms": 0.159}], "energy_above_that_mixture_meV_per_atom": -49}, "structure": {"cell": {"a": 5.269, "b": 8.97, "c": 8.496}, "sites": [["Sc", "8f", 0, 0.3296, 0.0634], ["Mn", "4a", 0, 0, 0], ["Mn", "4c", 0, 0.8121, 0.25], ["Mn", "8g", 0.2488, 0.5684, 0.25]], "relaxed_in": "r²SCAN", "before_relaxation": {"source": "a calculated one from the Materials Project", "space_group": "P6_3/mmc", "cell": {"a": 5.342, "c": 8.235}, "sites": [["Sc", "4f", "1/3", "2/3", 0.0659], ["Mn", "2a", 0, 0, 0], ["Mn", "6h", 0.829, 0.658, 0.25]]}}, "notes_on_the_results": {"notes": ["DFT reaches this structure both by itself and after a learned potential has taken the relaxation's first steps. No distortion of lower symmetry was looked for, except any that an order of spins or orbitals brings, so the crystal may be unstable against one.", "The crystal's relaxation began in space group P6_3/mmc with 12 atoms in the primitive cell, and didn't keep that symmetry.", "The formation energy is relative to hcp Sc (ferromagnetic in r²SCAN, unlike the real metal; the moments lower it by about 40 meV per atom) and antiferromagnetic δ-Mn (lower in r²SCAN than its usual form).", "The crystal lies 7 meV per atom above another structure of this formula, one built by analogy with a form of ScFe₂, in space group Fd-3m. That structure has a formation energy of −0.138 eV per atom and 17.3 Å³ per atom, and is listed with 6 atoms in its primitive cell. On its own mesh of k-points, that structure's gap is zero in r²SCAN (a full calculation may find another magnetic order).", "Another structure of this formula, one from the Materials Project in space group P6_3/mmc, lies 14 meV per atom above the crystal.", "Its opposed Mn moments are equal, as in an antiferromagnet, and it counts as ferrimagnetic only because no symmetry relates their sites.", "Against the structure on which the magnetic orders were first compared, the lowest one's relaxation strains the crystal by up to 3.5% and shifts atoms by up to 0.16 Å."]}, "run_times": {"relaxation_and_ground_state": ["r²SCAN single point, 12 runs (12 atoms, spin-polarised): from 13 s to 1.9 min (both of those: 75 k-points) on 4 vCPUs (AMD EPYC), summing to 6.6 min.", "r²SCAN single point, 59 runs (spin-polarised): from 9 s to 80 s (both of those: 12 atoms, 320 k-points, light settings) on 16 vCPUs, summing to 33 min.", "r²SCAN relaxation, 19 runs (spin-polarised): from 20 s (12 atoms, 245 k-points, 3 steps) to 5.1 min (12 atoms, 245 k-points, 10 steps) on 16 vCPUs, summing to 50 min.", "r²SCAN single point with band energies (12 atoms, 500 k-points, bands at 193 k-points, spin-polarised): 35 s on 16 vCPUs (AMD EPYC).", "Together these used 23 vCPU-hours."]}}